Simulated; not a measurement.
{"formula": "NiNb4S8", "space_group": "P6_3/mmc", "property": "Bader charges", "method": {"name": "r²SCAN, with Bader's analysis of the density", "program": "our DFT code", "known_error": "In our tests on over 100 crystals, our DFT code's and VASP's mean charges of an element differed by 0.01 e in the median, and by about 0.3 e at most, in perchlorates, where our DFT code's match a calculation with all the electrons."}, "notes": ["Sites are numbered by element in the order of the structure's list, and are given only where an element's atoms differ by 0.05 e or more.", "A Bader charge is not an oxidation state: in a salt it's usually smaller, and in an alloy it also counts how the atoms share the space.", "Our own script averages the atoms' charges, and gives any maximum of the density on a bond between two like atoms of a non-metal or metalloid to those atoms.", "Electrons between the atoms, as in an electride, count as an atom's unless the density has a maximum there.", "The remaining notes are on the crystal's structure and ground state.", "Without a U, r²SCAN can turn an insulating sulfide or selenide with moments into a metal, as r²SCAN did GaV₄S₈ in our tests, though most such metals had no gap in HSE06 either.", "r²SCAN can give a metal moments that are too large, or that the real one lacks, and can choose the wrong order."], "values": {"mean_charges_e": {"Ni": 0.81, "Nb": 1.63, "S": -0.91}, "charges_of_unlike_sites_e": {"S1": -0.86, "S2": -0.93}, "mean_basin_volumes_Å3": {"Ni": 10.3, "Nb": 12.9, "S": 21.3}}, "structure": {"cell": {"a": 6.692, "c": 11.988}, "sites": [["Ni", "2a", 0, 0, 0], ["Nb", "2b", 0, 0, 0.25], ["Nb", "6h", 0.493, 0.986, 0.25], ["S", "4f", "1/3", "2/3", 0.1166], ["S", "12k", 0.1667, 0.3334, 0.6209]], "relaxed_in": "r²SCAN", "starting_structure": "a calculated one from the Materials Project"}, "ground_state": {"method": "r²SCAN", "program": "our DFT code", "energy_above_hull_meV_per_atom": 0, "magnetic_order": "ferromagnetic"}, "run_times": {"this_property": ["Our DFT code, r²SCAN single point with Bader charges (26 atoms, 320 k-points, spin-polarised): 56 s on 16 vCPUs (AMD EPYC)."]}}